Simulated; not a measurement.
{"formula": "MnZrSnO6", "space_group": "P4_2nm", "property": "band gap and magnetic moments under pressure", "method": {"name": "r²SCAN+U (U = 1.7 eV on Mn), from cells of slightly less and more volume with the shape and atoms relaxed, at 0 K", "program": "dft", "known_error": "In our tests of r²SCAN on nine mostly stiff crystals without moments, the gap's dE/d ln V was on average 1.0 eV from the measured one and its dE/dP 7 meV per GPa, though a soft crystal's error per GPa can be many times that, and those tests say nothing of a magnet's slopes."}, "notes": ["The slopes leave out spin–orbit coupling, which can change them.", "The remaining notes are on the crystal's structure and ground state.", "In our tests on oxides, the gap in r²SCAN with a U missed measured ones by 0.5 eV on average, and was about as often too wide as too narrow.", "r²SCAN+U can choose the wrong magnetic order, or give one to a crystal that really has none."], "structure": {"cell": {"a": 4.69, "c": 9.326}, "sites": [["Mn", "2a", 0, 0, 0], ["Zr", "2a", 0, 0, 0.3327], ["Sn", "2a", 0, 0, 0.6655], ["O", "4c", 0.1855, 0.1855, 0.8429], ["O", "4c", 0.1898, 0.1898, 0.155], ["O", "4c", 0.2102, 0.2102, 0.5006]], "relaxed_in": "r²SCAN+U (U = 1.7 eV on Mn)", "starting_structure": "a calculated one from the Alexandria database"}, "values": {"gap_slope_with_pressure_meV_per_GPa": 34.0, "gap_slope_with_log_volume_eV": -7.25, "least_direct_gap_slope_with_log_volume_eV": -7.25, "log_moment_slope_with_log_volume": 0.59, "hydrostatic_bulk_modulus_GPa": 213}, "ground_state": {"method": "r²SCAN+U", "program": "dft", "energy_above_hull_meV_per_atom": 84, "band_gap_eV": 1.59, "band_gap_with_spin_orbit_eV": 1.59, "magnetic_order": "antiferromagnetic"}, "notes_on_the_results": {"notes": ["With 2% less and more volume (steps of 0.02 in ln V), and the shape and atoms relaxed, in the same magnetic order, the pressure changes by +4.48 and −4.05 GPa, which is a bulk modulus of 213 GPa. Each 1% of volume changes a by 0.39% and c by 0.22%.", "The r²SCAN+U gap changes by +145 meV when squeezed and by −145 meV when stretched, so dE/d ln V is −7.25 eV and dE/dP is 34.0 meV per GPa.", "The gap stays direct, so the least direct gap has nearly the same slope.", "The integral of the spin density's size, which is 0.38 μB per atom, changes by −1.12% when squeezed and by +1.25% when stretched, so d ln m/d ln V is 0.59."]}, "run_times": {"this_property": ["r²SCAN+U relaxation in a fixed cell, 5 runs (36 atoms, 100 k-points, spin-polarised): from 38 s (2 steps) to 59 s (5 steps) on 16 vCPUs (AMD EPYC), summing to 3.7 min.", "r²SCAN+U single point with band energies, 3 runs (36 atoms, 100 k-points, bands at 31 k-points, spin-polarised): 39 to 47 s each on 16 vCPUs (AMD EPYC), summing to 2.2 min.", "Together these used 94 vCPU-minutes."]}}